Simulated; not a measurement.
{"formula": "BaPb2(CO3)2F2", "space_group": "R-3m", "property": "spin–orbit splittings at the band edges", "method": {"name": "r²SCAN with spin–orbit coupling", "program": "dft", "known_error": "In our tests on 11 semiconductors with no atom heavier than tellurium, r²SCAN's split-off energies were typically 5% under the measured ones (in Carrier and Wei, arXiv:cond-mat/0403409), while its gaps are usually too narrow, and its spin splittings have had only one test against measurement (Sakano et al., arXiv:1205.3005)."}, "notes": ["The bands, and so the gap, were made self-consistent with spin–orbit coupling, with no atom moved.", "The crystal has an inversion, which with time reversal keeps every level twofold, so no band's spins are split.", "Coordinates of k are in the reciprocal axes of the conventional cell.", "The remaining notes are on the crystal's structure and ground state.", "The gap in r²SCAN+rVV10 is typically 20 to 30% too narrow, by our tests.", "With spin–orbit coupling a gap in r²SCAN+rVV10 is usually too narrow, so it needn't be nearer the real one than the gap without."], "values": {"r²SCAN_gap_without_the_coupling_eV": 4.73, "r²SCAN_gap_with_the_coupling_eV": 4.32, "valence_top_at": "near k = (0.42, 0.15, 0.5)", "conduction_bottom_at": "near k = (0.34, 0.35, 0.06)", "valence_spin_splitting_meV": 0, "valence_spin_splitting_coefficient_α_eV_Å": 0, "conduction_spin_splitting_meV": 0, "conduction_spin_splitting_coefficient_α_eV_Å": 0}, "structure": {"cell": {"a": 5.149, "c": 23.158}, "sites": [["Ba", "3a", 0, 0, 0], ["Pb", "6c", 0, 0, 0.2149], ["C", "6c", 0, 0, 0.4299], ["O", "18h", 0.1442, 0.8558, 0.5691], ["F", "6c", 0, 0, 0.3106]], "relaxed_in": "r²SCAN+rVV10", "starting_structure": "a measured one from the Crystallography Open Database"}, "ground_state": {"method": "r²SCAN+rVV10", "program": "dft", "energy_above_hull_meV_per_atom": 0, "magnetic_order": "none"}, "notes_on_the_results": {"notes": ["Without the coupling, neither edge is a threefold level that lies clear of the other bands, so no split-off energy is given."]}, "run_times": {"this_property": ["r²SCAN single point, 2 runs (13 atoms): 7 s (49 k-points) and 12 s (196 k-points) on 4 vCPUs (AMD EPYC).", "r²SCAN single point with band energies, 3 runs (13 atoms, 49 k-points): from 10 s (bands at 30 k-points) to 13 s (bands at 52 k-points) on 4 vCPUs (AMD EPYC), summing to 35 s.", "r²SCAN+SOC single point with band energies (13 atoms, 49 k-points, with a search for the band edges over many further k-points): 15 s on 16 vCPUs (AMD EPYC).", "Together these used 7.6 vCPU-minutes."]}}